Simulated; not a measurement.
{"formula": "Zr2CoBi", "space_group": "P2_1/m", "property": "Bader charges", "method": {"name": "r²SCAN, with Bader's analysis of the density", "program": "our DFT code", "known_error": "In our tests on over 100 crystals, our DFT code's and VASP's mean charges of an element differed by 0.01 e in the median, and by about 0.3 e at most, in perchlorates, where our DFT code's match a calculation with all the electrons."}, "notes": ["A Bader charge is not an oxidation state: in a salt it's usually smaller, and in an alloy it also counts how the atoms share the space.", "Our own script averages the atoms' charges, and gives any maximum of the density on a bond between two like atoms of a non-metal or metalloid to those atoms.", "Electrons between the atoms, as in an electride, count as an atom's unless the density has a maximum there.", "The values leave out spin–orbit coupling.", "The remaining notes are on the crystal's structure and ground state.", "r²SCAN puts the magnetic metals Cr, Fe and Co too low in energy beside many of their compounds, so one that has been made can seem unstable, most of all where that element is among its competing phases.", "A non-collinear magnetic order, of which none was calculated, may be lower."], "caution": "The crystal's structure or ground state is in some doubt; see the notes after the results.", "structure": {"cell": {"a": 5.82, "b": 3.831, "c": 7.867, "beta": 107.05}, "sites": [["Zr", "2e", 0.1572, 0.25, 0.4009], ["Zr", "2e", 0.7694, 0.25, 0.9509], ["Co", "2e", 0.1014, 0.25, 0.7904], ["Bi", "2e", 0.6081, 0.25, 0.2888]], "relaxed_in": "r²SCAN", "starting_structure": "a calculated one from the Alexandria database"}, "values": {"mean_charges_e": {"Zr": 1.37, "Co": -1.53, "Bi": -1.22}, "mean_basin_volumes_Å3": {"Zr": 16.2, "Co": 20.5, "Bi": 31.1}}, "ground_state": {"method": "r²SCAN", "program": "our DFT code", "energy_above_hull_meV_per_atom": 74, "magnetic_order": "antiferromagnetic"}, "notes_on_the_results": {"notes": ["The remaining notes are on the crystal's structure and ground state.", "Only some starts reach its moments, and DFT often gives such a metal moments that the real one lacks, so this one's may not be real."]}, "run_times": {"this_property": ["Our DFT code, r²SCAN single point with Bader charges (16 atoms, 294 k-points, spin-polarised): 1.8 min on 16 vCPUs (AMD EPYC)."]}}